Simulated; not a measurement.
{"material": "TlMo6S8", "space_group": "R-3 (148)", "method": "Plane-wave PAW DFT in our DFT code, on a perfect, fully ordered crystal, which may really be disordered, or stable only at another pressure or temperature. The main method, r²SCAN, relaxed it at 0 K within its space group, and searched its primitive cell for a lower electronic or magnetic state. Its Fermi surface is in r²SCAN, PBEsol, LAK (the meta-GGA of Lebeda, Aschebrock and Kümmel), HSE06 and r²SCAN with spin–orbit coupling, all from that structure and any moments, with no further search. Spin–orbit coupling is left out unless it's named. The interpolated bands were cut into sheets at a row of energies, for a thermal mean at 295 K, and Chambers's formula was summed over the electrons' semiclassical orbits on them, without magnetic breakdown. Except in any section on phonons, the scattering isn't calculated. Every state is assumed to have either the same mean free path λ or the same relaxation time, whose size then cancels from the weak-field Hall coefficient.", "definitions": "The Hall tensor R is that of E = (R B) × J, and is negative for electrons. Its mean is a third of its trace. The Hall density is 1/|eR|, from that mean, and counts the carriers only for a single round pocket. ρλ is the resistivity times an equal path, and its mean is that of the mean conductivity. The Hall mobility is the size of the mean R over the mean resistivity, so in an anisotropic metal it mixes directions. It's left out where the anisotropy is extreme, or puts it above the mobility for every choice of axes. The ballistic conductance is per area of the named plane. x lies along a, y in the plane of a and b, and z at right angles to both.", "tests": "Our tests, as shares of a Hall tensor's largest component (or of 0.5e-10 m³/C, if that is more), for assumed scattering: in the main method, finer meshes and sheets moved about 4,000 metals' tensors at 0 K by a median 0.3%, about one in 100 by over 10%, and the worst by 56%. Our own sum over the triangles stands in for the orbits where the usual sheets failed, where ρλ differs over tenfold between directions, or where the tensors at 0 and 295 K lie very far apart. In PBEsol, VASP with BoltzTraP2 repeated 131 cells of up to 8 atoms within a median 2.5% for equal paths and 5% for equal times, though a tenth were over about 20% off, and the worst 73%. The finer settings moved the mean transverse magnetoresistance at 100 T nm by a median 0.3% of itself and up to 20%, where it's over 0.001%. HSE06's k-mesh is twice as coarse as the others', and neither it nor the phonons' meshes were tested.", "lab_check": "Our Hall coefficients missed their lab check, which was fixed beforehand for equal paths. In 15 nonmagnetic compounds at room temperature, two of them silicides and none an aluminide, the main method's differed from the measured ones by a median 59%, with one sign wrong, and 5 of 14 elements' signs were wrong too. For equal times the compounds' differed by 57%, with no sign wrong. With the phonons' own scattering they differed by 39%, with no sign wrong, in the 14 that gave a value. Most of the measurements are of films or were read off figures, and three doubtful ones were left out. Other studies of three of our worst misses, which we looked for only afterwards, differ from those used by up to tenfold and lie nearer to ours, so these figures may overstate our errors up to twofold.", "series": ["Crystals in R-3 with 6 Mo, 2+6 S and 1 X in the primitive cell: Hall coefficients"], "doubts": ["Some of these results are doubtful; see the notes after them."], "with_the_phonons'_scattering": "Its phonons weren't calculated, so its stability is unchecked too.", "Hall_coefficient_at_295_K_for_assumed_scattering_1e-10_m3_C": {"r²SCAN": {"equal_mean_free_paths": {"field along a": -6.48, "field along c": -4.63, "mean": -5.86}, "equal_relaxation_times": {"field along a": -12.2, "field along c": -7.55, "mean": -10.6}}, "PBEsol": {"equal_mean_free_paths": {"field along a": -3.45, "field along c": -3.85, "mean": -3.58}, "equal_relaxation_times": {"field along a": -7.02, "field along c": -4.9, "mean": -6.31}}, "LAK": {"equal_mean_free_paths": {"field along a": -8.57, "field along c": -4.59, "mean": -7.24}, "equal_relaxation_times": {"field along a": -16.3, "field along c": -9.79, "mean": -14.1}}, "HSE06": {"equal_mean_free_paths": {"field along a": -9.57, "field along c": -5.55, "mean": -8.23}, "equal_relaxation_times": {"field along a": -19.9, "field along c": -12.0, "mean": -17.3}}, "r²SCAN with spin–orbit coupling": {"equal_mean_free_paths": {"field along a": -8.49, "field along c": -6.41, "mean": -7.8}, "equal_relaxation_times": {"field along a": -13.3, "field along c": -9.61, "mean": -12.1}}}, "its_mean_for_equal_paths": {"sign": "All 5 methods with a value have it negative, though they share that assumption.", "range_across_methods_1e-10_m3_C": 4.65, "as_percent_of_their_mean_size": 71.0}, "from_that_mean": {"r²SCAN": {"sign": "as of electrons", "Hall_density_1e22_per_cm3": 1.06, "Hall_density_per_atom": 0.209, "Hall_mobility_for_each_nm_of_path_cm2_V_s": 1.48}, "PBEsol": {"sign": "as of electrons", "Hall_density_1e22_per_cm3": 1.74, "Hall_density_per_atom": 0.342, "Hall_mobility_for_each_nm_of_path_cm2_V_s": 0.92}, "LAK": {"sign": "as of electrons", "Hall_density_1e22_per_cm3": 0.862, "Hall_density_per_atom": 0.169, "Hall_mobility_for_each_nm_of_path_cm2_V_s": 1.82}, "HSE06": {"sign": "as of electrons", "Hall_density_1e22_per_cm3": 0.759, "Hall_density_per_atom": 0.149, "Hall_mobility_for_each_nm_of_path_cm2_V_s": 2.11}, "r²SCAN with spin–orbit coupling": {"sign": "as of electrons", "Hall_density_1e22_per_cm3": 0.801, "Hall_density_per_atom": 0.157, "Hall_mobility_for_each_nm_of_path_cm2_V_s": 1.84}}, "by_band_in_r²SCAN_for_equal_paths": {"about": "The bands near the Fermi level, upwards in energy, but for those with next to no part. Two that a screw axis sticks together on a face of the zone count as one.", "bands": [{"percent_of_the_conductivity": 0.0, "part_of_the_mean_Hall_coefficient_1e-10_m3_C": 0.012}, {"percent_of_the_conductivity": 7.5, "part_of_the_mean_Hall_coefficient_1e-10_m3_C": 5.97}, {"percent_of_the_conductivity": 73.8, "part_of_the_mean_Hall_coefficient_1e-10_m3_C": -6.6}, {"percent_of_the_conductivity": 18.7, "part_of_the_mean_Hall_coefficient_1e-10_m3_C": -5.25}]}, "magnetoresistance": {"about": "The rise of the resistivity in a field, in % and to no finer than 0.001, for equal paths. It depends only on the field times the path. A mean is over fields and currents along x, y and z. These values have no lab check.", "transverse_mean": {"r²SCAN": {"100 T nm": 2.5, "1000 T nm": 54.0}, "PBEsol": {"100 T nm": 2.4, "1000 T nm": 52.0}, "LAK": {"100 T nm": 2.6, "1000 T nm": 58.0}, "HSE06": {"100 T nm": 2.4, "1000 T nm": 62.0}, "r²SCAN with spin–orbit coupling": {"100 T nm": 2.0, "1000 T nm": 50.0}}, "longitudinal_mean": {"r²SCAN": {"100 T nm": 1.6, "1000 T nm": 33.0}, "PBEsol": {"100 T nm": 1.6, "1000 T nm": 32.0}, "LAK": {"100 T nm": 1.6, "1000 T nm": 34.0}, "HSE06": {"100 T nm": 1.6, "1000 T nm": 39.0}, "r²SCAN with spin–orbit coupling": {"100 T nm": 1.1, "1000 T nm": 30.0}}, "in_r²SCAN_at_100_T_nm": {"field along x": {"current along x": 1.4, "current along y": 2.4, "current along z": 2.7}, "field along y": {"current along x": 2.4, "current along y": 1.5, "current along z": 2.7}, "field along z": {"current along x": 2.4, "current along y": 2.4, "current along z": 1.8}}}, "Fermi_surface": {"r²SCAN": {"rho_lambda_1e-16_ohm_m2": {"along a": 38.6, "along c": 41.9, "mean": 39.6}, "mean_speed_1e5_m_s": 1.61, "ballistic_conductance_1e15_S_m2": {"(0001)": 0.182, "(10-10)": 0.193, "(11-20)": 0.191, "(10-11)": 0.192}}, "PBEsol": {"rho_lambda_1e-16_ohm_m2": {"along a": 37.5, "along c": 42.2, "mean": 39.0}, "mean_speed_1e5_m_s": 1.66, "ballistic_conductance_1e15_S_m2": {"(0001)": 0.181, "(10-10)": 0.198, "(11-20)": 0.195, "(10-11)": 0.195}}, "LAK": {"rho_lambda_1e-16_ohm_m2": {"along a": 39.7, "along c": 39.9, "mean": 39.8}, "mean_speed_1e5_m_s": 1.5, "ballistic_conductance_1e15_S_m2": {"(0001)": 0.187, "(10-10)": 0.189, "(11-20)": 0.188, "(10-11)": 0.19}}, "HSE06": {"rho_lambda_1e-16_ohm_m2": {"along a": 39.1, "along c": 38.7, "mean": 39.0}, "mean_speed_1e5_m_s": 1.69, "ballistic_conductance_1e15_S_m2": {"(0001)": 0.193, "(10-10)": 0.193, "(11-20)": 0.192, "(10-11)": 0.193}}, "r²SCAN with spin–orbit coupling": {"rho_lambda_1e-16_ohm_m2": {"along a": 41.7, "along c": 43.8, "mean": 42.4}, "mean_speed_1e5_m_s": 1.5, "ballistic_conductance_1e15_S_m2": {"(0001)": 0.171, "(10-10)": 0.179, "(11-20)": 0.176, "(10-11)": 0.181}}}, "at_0_K": {"Hall_coefficient_1e-10_m3_C": {"r²SCAN": {"equal_mean_free_paths": {"field along a": -10.3, "field along c": -12.3, "mean": -11.0}, "equal_relaxation_times": {"field along a": -17.6, "field along c": -16.6, "mean": -17.3}}, "r²SCAN with spin–orbit coupling": {"equal_mean_free_paths": {"field along a": -14.6, "field along c": -16.9, "mean": -15.4}, "equal_relaxation_times": {"field along a": -22.0, "field along c": -21.7, "mean": -21.9}}}, "largest_change_of_a_component_with_finer_meshes_and_sheets_in_r²SCAN": {"equal_mean_free_paths": {"1e-10_m3_C": 0.052, "percent_of_the_largest_component": 0.4}, "equal_relaxation_times": {"1e-10_m3_C": 0.066, "percent_of_the_largest_component": 0.4}}}, "copper_calculated_likewise": {"Hall_coefficient_at_295_K_1e-10_m3_C": {"with_the_phonons'_scattering": {"r²SCAN": -0.399, "PBEsol": -0.389, "RPBE": -0.477}, "equal_mean_free_paths": {"r²SCAN": -0.357, "PBEsol": -0.358, "LAK": -0.35, "HSE06": -0.375}, "equal_relaxation_times": {"r²SCAN": -0.452, "PBEsol": -0.453, "LAK": -0.444, "HSE06": -0.472}}, "transverse_magnetoresistance_at_100_T_nm_percent": {"r²SCAN": 0.027, "PBEsol": 0.027, "LAK": 0.027, "HSE06": 0.028}}, "structure_in_r²SCAN": {"conventional_cell": {"lengths_A": [9.328, 9.328, 11.7091], "angles_deg": [90.0, 90.0, 120.0]}, "primitive_vectors_A": [[4.664, 2.6927, 3.903], [-4.664, 2.6927, 3.903], [0.0, -5.3855, 3.903]], "fractional_sites": [["Tl", 0.0, 0.0, 0.0], ["Mo", 0.4128, 0.564, 0.2357], ["Mo", 0.2357, 0.4128, 0.564], ["Mo", 0.564, 0.2357, 0.4128], ["Mo", 0.5872, 0.436, 0.7643], ["Mo", 0.7643, 0.5872, 0.436], ["Mo", 0.436, 0.7643, 0.5872], ["S", 0.2483, 0.2483, 0.2483], ["S", 0.7517, 0.7517, 0.7517], ["S", 0.2675, 0.6039, 0.8774], ["S", 0.8774, 0.2675, 0.6039], ["S", 0.6039, 0.8774, 0.2675], ["S", 0.7325, 0.3961, 0.1226], ["S", 0.1226, 0.7325, 0.3961], ["S", 0.3961, 0.1226, 0.7325]]}, "notes_on_the_results": {"doubts": ["In HSE06 the program warned of a possible lower state, with a gap or unpaired spins, though true metals can get that warning too. None was searched for."]}, "run_times": ["r²SCAN relaxation of the crystal, with a search for lower electronic states, in our DFT code (15 atoms): 419 s on 32 vCPUs (Intel Xeon).", "r²SCAN Fermi sheets at 295 K, with their orbits in a magnetic field, in our DFT code (15 atoms): 231 s on 16 vCPUs (Intel Xeon).", "r²SCAN Fermi sheets at 0 K, with their orbits in a magnetic field, in our DFT code, 2 runs (15 atoms): 40 to 130 s each on 16 vCPUs (AMD EPYC 9755, Intel Xeon).", "PBEsol Fermi sheets at 295 K, with their orbits in a magnetic field, in our DFT code (15 atoms): 288 s on 16 vCPUs (Intel Xeon).", "LAK Fermi sheets at 295 K, with their orbits in a magnetic field, in our DFT code (15 atoms): 94 s on 16 vCPUs (AMD EPYC).", "HSE06 Fermi sheets at 295 K, with their orbits in a magnetic field, in our DFT code (15 atoms): 145 s on 16 vCPUs (Intel Xeon).", "r²SCAN with spin–orbit coupling Fermi sheets at 295 K, with their orbits in a magnetic field, in our DFT code (15 atoms): 255 s on 16 vCPUs (Intel Xeon).", "r²SCAN with spin–orbit coupling Fermi sheets at 0 K, with their orbits in a magnetic field, in our DFT code (15 atoms): 117 s on 16 vCPUs (AMD EPYC)."]}